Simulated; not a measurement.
{"formula": "BaWO4", "space_group": "I4_1/a", "property": "doping limits", "method": {"name": "r²SCAN supercells of the charged native defects, at one k-point, corrected for their size, and set against HSE06's band edges", "program": "VASP 6.6.1, with our DFT code for the band edges and the permittivity, and pydefect 0.10.1 for the correction", "known_error": "Where two crystals' limits differed by 0.75 eV or more, the one with the lower value had reached the higher measured carrier density in 26 of 26 p-type pairs, mostly against three oxides, and 36 of 47 n-type ones, and in wide gaps the limits can be too hopeful by 0.7 eV or more."}, "notes": ["The limits are from vacancies of Ba, W and O; the vacancy of a whole WO₄ ion; interstitial Ba, W and O; the antisites O on Ba, O on W, Ba on O, W on O and W on Ba. Net charges are in brackets, with any spin. With its electrons paired, each is taken at its usual charges, or, if it has none, at growing charges of both signs, up to one that is too great for it, and beyond 4 only as far as its ions' full charges lead. Unpaired electrons are tried where one of those states has a level for them. A listed state needn't be the defect's stable one anywhere in the gap, and at a high charge may include carriers that the host traps beside it. No molecular ion was calculated as an interstitial. The supercell has 60 atoms, and its images lie 10.9 Å apart. There, at one mean-value k-point, away from Γ, VASP relaxed 64 defect structures with PBEsol, and then, with r²SCAN, each defect's best at each charge that it held. A relaxation stops, often at its first step in the second functional, once it is predicted to gain under 4 meV more in the first or 8 meV in the second, and that gain is counted. One that runs out of steps may have up to 50 meV left. The size correction (after Kumagai and Oba) uses a static permittivity of 7.6 to 9.2 by axis.", "A limit is the Fermi level at which the first of these native defects costs nothing, and says nothing of whether a dopant dissolves or is shallow.", "The remaining notes are on the crystal's structure and ground state.", "In a wide-gap oxide of Ti, V, Nb, Ta, Mo or W, the gap in r²SCAN is typically 0 to 15% below the measured edge of absorption, by our tests."], "caution": "Some of these results are doubtful; see the notes after them.", "structure": {"origin_choice": 2, "cell": {"a": 5.643, "c": 12.684}, "sites": [["Ba", "4a", 0, 0.25, 0.125], ["W", "4b", 0, 0.25, 0.625], ["O", "16f", 0.125, 0.0196, 0.7036]], "relaxed_in": "r²SCAN", "starting_structure": "a calculated one from the Materials Project"}, "values": {"host_band_gap_eV": 6.32, "p_type_limit_above_valence_band_eV": 1.34, "n_type_limit_below_conduction_band_eV": 0.79, "growth_for_these_limits": "the best for each doping", "are_only_lower_bounds": true}, "ground_state": {"method": "r²SCAN", "program": "our DFT code", "energy_above_hull_meV_per_atom": 0, "magnetic_order": "none"}, "notes_on_the_results": {"notes": ["Aligned by the mean electrostatic potential, HSE06's valence-band top lies 0.71 eV below r²SCAN's, and its conduction-band bottom 0.42 eV above r²SCAN's, whose gap is 5.19 eV with the supercell's settings. These values leave out spin–orbit coupling, which narrows the ground state's gap by 0.05 eV. HSE06 can make a gap this wide too narrow, and both limits too hopeful. In our tests the limits were up to 0.7 eV too hopeful in main-group oxides and nitrides, and the gaps fell shortest in salts, while those of titanates and a tantalate were about right. The chemical potentials are bounded by the crystal's competing phases, calculated in our DFT code with r²SCAN at 0 K, and by O₂ at 1000 K and 1 bar, with free energies from CODATA and the NIST-JANAF tables. Any lower form of its own formula is ignored.", "p-type limit: 1.34 eV, counted from the valence-band top into the gap. With the Fermi level there, the WO₄ vacancy (2+) costs nothing. This is in the growth that favours p-type doping most, with chemical potentials, counted from the elements at 0 K, of −6.90 eV for Ba, −5.95 eV for W and −1.10 eV for O, in equilibrium with O₂ gas at 1000 K and 1 bar and solid WO₃ from the Materials Project.", "In that growth, with the Fermi level at the valence-band top, the formation energies, in the order in which the donors would pin it, are −2.68 eV for the WO₄ vacancy (2+), −1.62 eV for the O vacancy (2+), 0.99 eV for interstitial Ba (2+), 1.03 eV for the O vacancy (+, spin 1/2), 4.46 eV for W on O (3+, spin 1/2), 4.83 eV for O on Ba (2+), 7.04 eV for W on O (2+), 4.95 eV for O on Ba (+, spin 1/2), 5.29 eV for interstitial Ba (+, spin 1/2), 9.82 eV for O on W (+, spin 1/2) and 10.74 eV for W on O (+, spin 1/2). For interstitial W (6+), a lower form of O on Ba (2+), O on Ba (4+), Ba on O (2+), Ba on O (4+), W on O (4+), W on O (6+), W on O (8+) and W on Ba (4+) there is only a rough estimate from PBEsol, by which each would pin the Fermi level later. Around the WO₄ vacancy (2+), its 8 nearest Ba (at first 3.99 to 4.24 Å away) move about 0.1 Å outwards, and its 4 nearest W (at first 4.24 Å away) move about 0.05 Å inwards, counted from where the ion's middle was.", "n-type limit: 0.79 eV, counted from the conduction-band bottom into the gap. With the Fermi level there, interstitial O (2−) costs nothing. This is in the growth that favours n-type doping most, with chemical potentials, counted from the elements at 0 K, of −2.72 eV for Ba, 0.00 eV for W and −3.63 eV for O, in equilibrium with elemental W and solid Ba₃W₂O₉ from the Materials Project.", "In that growth, with the Fermi level at the conduction-band bottom, the formation energies, in the order in which the acceptors would pin it, are −1.58 eV for interstitial O (2−), −0.88 eV for the Ba vacancy (2−), −1.29 eV for the W vacancy (6−), 1.22 eV for the W vacancy (5−, spin 1/2), 2.46 eV for O on Ba (4−), 4.20 eV for O on W (6−), 3.88 eV for O on W (5−, spin 1/2), 2.64 eV for O on Ba (3−, spin 1/2), 1.42 eV for interstitial O (−, spin 1/2), 5.94 eV for O on W (4−), 4.67 eV for O on Ba (2−), 4.83 eV for W on O (2−), 7.73 eV for O on W (3−, spin 1/2), 4.90 eV for the Ba vacancy (−, spin 1/2), 11.24 eV for O on W (2−), 5.72 eV for W on O (−, spin 1/2), 7.90 eV for O on Ba (−, spin 1/2) and 13.93 eV for O on W (−, spin 1/2). Where a defect costs more at a greater charge, by these energies it never takes that charge with the Fermi level in the gap. For O on W (8−), Ba on O (2−), Ba on O (4−) and W on O (4−) there is only a rough estimate from PBEsol, by which each would pin the Fermi level later. Interstitial O (2−) has 2 W at 1.97 to 2.16 Å and 1 Ba at 2.76 Å, and 2 O atoms have moved 0.8 to 0.9 Å away from it.", "O on Ba (3+) and O on W (2+) are left out, since each doesn't hold that charge here, and takes electrons from the valence band or from distant atoms. The W vacancy (7−), interstitial O (3−) and O on W (7−) are left out, since each doesn't hold that charge here, and gives electrons to the conduction band or to distant atoms. Whether a defect holds a charge was tested only in PBEsol or r²SCAN, so a state that is left out might be held with the Fermi level between r²SCAN's band edge and HSE06's. A hole or an electron in a wide orbital that is made of a band's own states is taken to move with that band's edge from r²SCAN to HSE06. The formation energies above include that change, which is 0.71 eV for the Ba vacancy (−, spin 1/2).", "A self-trapped electron in the perfect crystal, which isn't counted here, costs nothing with the Fermi level 1.01 eV below the conduction-band bottom, so by this method it pins the Fermi level there first."]}, "run_times": {"this_property": ["Our DFT code, r²SCAN single point (12 atoms, 4×4×4 k-mesh): 6 s on 4 vCPUs (AMD EPYC).", "Our DFT code, HSE06 single point with band energies (12 atoms, 32 k-points, bands at 3 k-points): 44 s on 16 vCPUs (AMD EPYC).", "Our DFT code, r²SCAN single point with band energies (12 atoms, 5×5×5 k-mesh, bands at 4 k-points): 7 s on 4 vCPUs (AMD EPYC).", "Our DFT code, r²SCAN DFPT Γ-point phonons, permittivity and Born charges with their ground state (12 atoms, 4×4×4 k-mesh, further k-points of its own for the field's response): 21 s on 16 vCPUs (AMD EPYC).", "pydefect, finite-size charge corrections, 94 runs: 2 to 4 s each on 4 vCPUs, summing to 4.2 min.", "Its runs, timed or not, include those on the perfect crystal, and any on an element, but not those behind its hull of competing phases."]}}